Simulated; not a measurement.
{"formula": "TiCoIrIn", "space_group": "F-43m", "property": "optical response and colour of a metal", "method": {"name": "r²SCAN", "program": "dft", "known_error": "In our tests on 21 metals, its reflectance near 633 nm missed the measured one by 4 percentage points in the median, but by 19 to 28 in copper, TiN and AuAl₂, and in an earlier test by 38 in VN."}, "notes": ["The spectrum is that of independent particles, without local fields or spin–orbit coupling. The free electrons' damping isn't calculated, but taken as 0.1 eV. The transitions between bands are smeared by 0.1 eV, and their lifetimes, which would smooth peaks and dips, are left out.", "A reflectance is a flat surface's at normal incidence, and the colour is that of its mirror reflection in daylight. They and ε are means over polarisations. The film is free-standing and has that mean ε, and the sunlight is AM1.5G. The sphere is far smaller than the wavelength, and a value for a range is a mean over photon energy.", "These are the figures of the magnetic order that is given, and can change much with that order. The plasma energy and colour can be far off if the moments are false. Its magnetic order, with its orbitals, has less symmetry than the structure, and so adds to any difference between polarisations. Domains, or warmth, would average that part out.", "The lowest plasmon is taken as the first energy at which ε₁ rises through zero with an ε₂ under 2, or under 5 if that zero is sharp. The strongest peak of energy loss can lie far higher. Over 8 eV ε₁ often grazes zero, so the plasmon can be many eV wide, and another zero could have counted. Its energy hasn't been tested against measurement.", "The remaining notes are on the crystal's structure and ground state.", "r²SCAN puts the magnetic metals Cr, Fe and Co too low in energy beside many of their compounds, so one that has been made can seem unstable, most of all where that element is among its competing phases.", "r²SCAN can give a metal moments that are too large, or that the real one lacks, and can choose the wrong order."], "values": {"unscreened_plasma_energy_of_free_electrons_eV": 3.17, "lowest_plasmon_eV": 14.32, "interband_onset_eV": null, "reflectance_percent": {"450 nm": 57, "550 nm": 53, "633 nm": 47, "650 nm": 47}, "permittivity_at_633_nm": {"ε1": 19, "ε2": 17}, "interband_ε2": {"0.5 eV": 37, "0.75 eV": 19, "1 eV": 11, "1.25 eV": 14, "1.5 eV": 15, "2 eV": 17, "3 eV": 23, "5 eV": 9.6}, "colour_CIELAB": {"L*": 77, "a*": -2, "b*": -4, "C*": 5}, "sunlight_absorbed_by_an_opaque_piece_percent": 50, "daylight_through_a_10_nm_film_percent": 17, "width_of_hyperbolic_range_eV": null, "absorption_of_a_small_sphere_in_water_um2_per_um3": {"400 to 700 nm": 7.8, "700 to 1350 nm": 3.9}, "mean_interband_ε2_from_800_to_2500_nm": 18}, "structure": {"cell": {"a": 6.228}, "sites": [["Ti", "4a", 0, 0, 0], ["Co", "4c", 0.25, 0.25, 0.25], ["Ir", "4d", 0.75, 0.75, 0.75], ["In", "4b", 0.5, 0.5, 0.5]], "relaxed_in": "r²SCAN", "starting_structure": "a calculated one from the Open Quantum Materials Database"}, "ground_state": {"method": "r²SCAN", "program": "dft", "energy_above_hull_meV_per_atom": 3, "magnetic_order": "antiferromagnetic"}, "notes_on_the_results": {"notes": ["The free electrons' plasma energy is 3.17 eV (3.2 along a, 3.2 along b and 3.0 along c). The mean ε₁ first rises through zero at 0.85 eV, but with an ε₂ of 14 that is too damped to count as a plasmon. The lowest zero that is sharp, or has little loss, is the plasmon at 14.32 eV.", "Up to 8 eV, the mean ε₂ of the transitions between bands has a local peak of 30 at 2.6 eV. It is already over 1 at 0.3 eV, the lowest energy that is looked at, so no onset is given. A clear window, in which it stays under 1 just above the plasmon, is looked for only where the plasmon lies under 5 eV.", "Between 0.5 and 5 eV, a small sphere of it in water absorbs with its most prominent peak at 0.86 eV, where its cross-section for each volume is 6.2 μm² per μm³ and ε is 0.40 + 13i for the polarisation that absorbs most. By 5 eV that cross-section has risen further, to 56. The sphere's plasmon needs ε₁ near −3.5 and a small ε₂.", "From 2.78 eV to 3.04 eV, ε₁ is negative for one polarisation and positive for another, and that is the widest of several such stretches. But to count as hyperbolic it has to be larger in size than ε₂ in both, and no such range is 0.05 eV wide. Within that stretch it comes nearest at 2.88 eV, where ε is −1.3 + 25i along c and 3.0 + 25i along b.", "The order of its spins splits polarisations that the structure makes alike, so its contrast between polarisations and any hyperbolic range may owe something to that order, and aren't given as values."]}, "run_times": {"this_property": ["r²SCAN single point with independent-particle optics (8 atoms, 720 k-points, 180-point k-mesh for the optics, 128 bands, k·p interpolation between the k-points, spin-polarised): 2.9 min on 4 vCPUs (AMD EPYC)."]}}